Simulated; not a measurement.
{"formula": "C7H6ClNO", "space_group": "P2_1/c", "property": "orbital make-up of the electronic states", "method": {"name": "r²SCAN+rVV10, with Löwdin's projections of the states", "program": "our DFT code", "known_error": "In our tests on 61 crystals, our DFT code and VASP agreed within 0.05 eV on a centre and 1 point on a share nine times in ten, but another choice of orbitals often changes a share by 10 to 60% of itself, and typically moves a centre by 0.1 eV, or by 0.3 for an early metal's d and 0.7 for a metal's p."}, "notes": ["Our DFT code projects the states on free atoms' orbitals, made orthogonal by Löwdin's method, and our own script averages over energy, so counts and shares are approximate.", "A shell's centre is the mean energy of the middle 80% of its filled states, over all its element's atoms, and its marks are the means around their 10% and 90% points. Its count includes its share of the bonds, so a formally empty shell has one too.", "What a shell has below the lowest energy that is counted, as in the 2s bands of N, O and F, is left out, so its count can be short.", "Energies are from the valence-band top, and states are counted down to −12 eV. A shell may have gaps between its marks, so its centre is a mean and needn't be a level. Weight in a distant band can pull a mark far out, and the centre too.", "The shares of the highest filled and the lowest empty state are means over any states that are degenerate with them. Those within 0.3 eV can differ, since a flatter band nearby can outweigh that state.", "The rest of the states lies in shells that aren't named, such as most elements' outer s, or in no orbital, as between the atoms.", "The remaining notes are on the crystal's structure and ground state.", "In a crystal of molecules, the gap in r²SCAN+rVV10 was typically 35 to 45% narrower than by G₀W₀ in our tests."], "values": {"filled_shells": {"C 2p": {"electrons_per_atom": 2.8, "centre_eV": -4.78, "lower_mark_eV": -9.5, "upper_mark_eV": -0.9}, "H 1s": {"electrons_per_atom": 0.7, "centre_eV": -5.99, "lower_mark_eV": -9.9, "upper_mark_eV": -3.0}, "O 2p": {"electrons_per_atom": 4.5, "centre_eV": -4.56, "lower_mark_eV": -8.7, "upper_mark_eV": -0.5}, "N 2p": {"electrons_per_atom": 3.2, "centre_eV": -4.36, "lower_mark_eV": -8.4, "upper_mark_eV": -0.6}, "Cl 3p": {"electrons_per_atom": 5.1, "centre_eV": -3.22, "lower_mark_eV": -6.5, "upper_mark_eV": -1.4}}, "shares_within_0.3_eV_of_the_valence_band_top_percent": {"C 2p": 55, "O 2p": 24, "N 2p": 15, "Cl 3p": 6, "the rest": 1}, "shares_within_0.3_eV_of_the_conduction_band_bottom_percent": {"C 2p": 65, "N 2p": 24, "O 2p": 5, "Cl 3p": 1, "the rest": 4}, "shares_of_the_highest_filled_state_percent": {"C 2p": 58, "O 2p": 17, "N 2p": 15, "Cl 3p": 9, "the rest": 1}, "shares_of_the_lowest_empty_state_percent": {"C 2p": 64, "N 2p": 24, "O 2p": 6, "Cl 3p": 2, "the rest": 4}}, "structure": {"cell": {"a": 3.761, "b": 13.737, "c": 12.707, "beta": 92.97}, "sites": [["C", "4e", 0.0365, 0.034, 0.2558], ["C", "4e", 0.0305, 0.6334, 0.4078], ["C", "4e", 0.0942, 0.1211, 0.2016], ["C", "4e", 0.142, 0.0236, 0.361], ["C", "4e", 0.2748, 0.1956, 0.2576], ["C", "4e", 0.3104, 0.1002, 0.4153], ["C", "4e", 0.3797, 0.1865, 0.3635], ["H", "4e", 0.0614, 0.195, 0.0472], ["H", "4e", 0.0899, 0.0261, 0.7865], ["H", "4e", 0.0929, 0.5446, 0.9006], ["H", "4e", 0.3941, 0.0925, 0.4977], ["H", "4e", 0.5164, 0.2465, 0.4032], ["H", "4e", 0.5038, 0.5396, 0.5749], ["O", "4e", 0.3397, 0.5938, 0.5553], ["N", "4e", 0.25, 0.5724, 0.451], ["Cl", "4e", 0.3836, 0.1963, 0.6952]], "relaxed_in": "r²SCAN+rVV10", "starting_structure": "a measured one from the Crystallography Open Database"}, "ground_state": {"method": "r²SCAN+rVV10", "program": "our DFT code", "energy_above_hull_meV_per_atom": 399, "magnetic_order": "none"}, "notes_on_the_results": {"notes": ["The remaining notes are on the crystal's structure and ground state.", "Its volume ends 8% smaller than in the measured structure from which it began. The calculation leaves out thermal and zero-point expansion."]}, "run_times": {"this_property": ["Our DFT code, r²SCAN+rVV10 single point with density of states (64 atoms, 63 k-points, 300-point k-mesh for the density of states): 2.0 min on 16 vCPUs (AMD EPYC)."]}}